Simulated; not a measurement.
{"film": "amorphous InGaZnO₄ of low density (5.53 g/cm³)", "defect": "one added H", "method": "Plane-wave PAW DFT in VASP 6.6.1, with the potentials In_d, Ga_d_GW, Zn, O and H, at 450 eV, in a periodic amorphous cell of about 72 metal atoms, made self-consistent at the one k-point (¼, ¼, ¼). Each run begins with a rough one in PBEsol, which in a charged cell gives a BRMIX warning, as it starts from neutral atoms. Every run is a single point at a structure that r²SCAN relaxed in our DFT code, in a cell that a learned potential had quenched. A defect's structure is a minimum from a search about one site. It needn't be the lowest there, nor its charge the stable one. The cell has one defect for about 100 O, and a uniform background cancels any charge. Its O are matched to the perfect film's by the least movement, which also names any vacant site, and a distance from the defect is from the nearest of that site and its H. r²SCAN and LAK are meta-GGAs, and HSE06 is a screened hybrid. A shift is a core electron's binding energy, as XPS sees it, less its element's mean in the perfect cell. An initial-state shift has no hole, and is that of the depth of r²SCAN's 1s level, for the metals too. A shift with the hole comes from the cost in total energy of taking an electron from one atom's O 1s, In 3d, Ga 2p or Zn 2p shell and out of the cell, while the valence electrons relax, without spin, and the atoms and the other core electrons are held. That cost less the 1s level's depth is set against its mean over eight O, or two atoms of that metal, drawn at random from the perfect cell, and the difference is added to the initial-state shift. A defect's cell is aligned with the perfect one on the levels of the half of the atoms that lie furthest from the defect. The atoms described are any hydroxyl's O, the nearest metal to any H on metal and, where electrons are trapped, the nearby metal or pair of metals whose spheres gain most s electrons in r²SCAN. Beside an H, those must also match the metals that hold the electrons in our DFT code. If that leaves no O or no metal, the most changed one is added, which is that within 4 Å whose 1s level the defect moves most, up or down. In, Ga and Zn count as bonded to O within 2.65, 2.35 and 2.5 Å, and to H within 2.45, 2.2 and 2.25, and H to O within 1.3.", "film's_making": "The film is modelled by 8 cubic, periodic and stoichiometric cells of 168 atoms, with no surface and no hydrogen of their own. A learned potential cooled each from a melt, at 10 K/ps from 1,900 to 700 K, in a swollen box that it then released, which left it less dense, with wider voids. r²SCAN relaxed the cells to zero pressure, though a cube keeps a shear stress of about 1 GPa, and aged them: it put a vacancy (neutral, and +2) or a proton at each O, or a hydride beside each metal atom, relaxed, undid that and relaxed again, and kept any form that was over 0.04 eV lower with no O–O or metal–metal bond. A wider search can still find lower ones. A sputtered or ALD film isn't made so, and its structure may differ.", "known_errors": "An initial-state shift can have the wrong sign beside a defect: in our first 450 or so defects, r²SCAN's hole added 0.4 to 1.0 eV at a hydroxyl, and took 0.3 to 1.0 eV from a metal with trapped electrons, 0.2 ± 0.1 from a hydride's metal and 0.1 ± 0.2 from an O beside a vacancy. Beside a charged defect that was alone, with no free carriers, the shifts would be roughly 0.2 eV higher for each positive charge and lower for each negative one, which can be 100% of them, and that isn't added. The few drawn atoms leave the zero of the shifts with a hole unsure by about 0.04 eV, or 8% of a shift of 0.5 eV. In five defects' cells, a cutoff of 600 eV or four k-points moved r²SCAN's shifts by at most 0.01 eV, or 2% of their mean size. Between gases, such shifts were within about 5% of those of PySCF with all electrons, though each metal had only two or three gases. No larger cell was tried, and no second code has repeated a film.", "lab_check": "Against hydroxyls' measured O 1s shifts in eight crystalline hydroxides and oxyhydroxides, r²SCAN's were 14% (0.16 eV) off on average, mostly too small, which passes our bar of 25%. LAK's and HSE06's were 12% off. In amorphous InGaZnO₄, ZnGa₂O₄ and ZnAl₂O₄, seven separations of O 1s from a metal's line, less the same in that metal's own oxide, were 92% (0.23 eV) off in r²SCAN, which misses that bar, though the sources themselves scatter by 0.1 to 0.3 eV. The shifts of metal–metal bonds in GaSe and InSe had the right sign and were 33% too small, but are too few for a test. No shift at a vacancy or a hydride was checked.", "series": "XPS shifts: added H atoms in amorphous InGaZnO₄ of low density (5.53 g/cm³)", "cell": {"name": "cell 2, site 166", "atoms_with_no_defect": "In24 Ga24 Zn24 O96", "side_Å": 12.94, "film's_density_g/cm³": 5.53}, "charge": "−1", "hydrogen_is": "a hydroxyl", "atoms_within_4_Å_of_the_defect_or_described_below,_by_their_numbers_in_this_cell,_xyz_in_Å": "H 168: 0.00 0.00 0.00; O 104: 0.74 -0.26 -0.56; O 91: -1.50 -0.60 1.60; O 166: -1.05 1.93 -0.77; Zn 65: -0.08 -0.91 -2.23; Ga 38: 0.13 -1.68 1.79; O 73: 1.41 -0.41 2.06; In 13: 1.65 1.57 -1.14; In 2: -2.46 1.15 0.63; O 162: -1.23 -2.35 -1.19; Ga 32: 0.09 -3.21 -0.14; In 11: -2.72 -2.00 0.20; O 83: 1.36 0.79 -3.03; O 121: -1.60 0.04 -3.03; Zn 52: 3.20 -0.32 1.20; O 165: -3.46 -0.25 -0.52; Ga 43: -1.68 1.77 -2.52; O 131: 3.46 0.80 -0.40; O 143: -1.67 2.65 1.81; O 89: 1.28 3.53 -0.68; In 0: -0.73 3.83 0.26; Ga 46: 1.94 0.66 3.43", "about_this_form": ["Its H is bonded as at charge +1, and metals nearby trap the two further electrons. Except in Ga-rich films with no In, such forms nearly always lie over their site's form at +1 in HSE06, even with the Fermi level at the conduction edge.", "The film doesn't go back once this defect is undone, so its changes include a lasting rearrangement."], "atoms": [{"line": "O 1s of atom 104", "is": "a hydroxyl's O", "neighbours_(and_how_many_O_each_metal_has)": "Zn at 1.96 Å (5 O), In at 2.12 Å (4 O); H at 0.967 Å", "from_the_defect_Å": 0.97, "in_the_perfect_film": "Ga at 1.91 Å (5 O), Zn at 1.92 Å (4 O), In at 2.13 Å (5 O)", "moved_from_there_Å": 0.33, "initial-state_shift_in_r²SCAN_eV": 0.41, "of_which_the_change_from_the_perfect_film_eV": 0.85, "shift_with_the_hole_eV": {"r²SCAN": 0.99, "LAK": 1.1, "HSE06": 1.0}}, {"line": "Ga 2p of atom 32", "is": "a metal with a share of the trapped electrons", "neighbours": "O at 1.80 and 1.89 Å; nearest metal Ga at 2.46 Å", "from_the_defect_Å": 3.21, "in_the_perfect_film": "O at 1.82, 1.83, 1.88 and 1.94 Å; nearest metal Zn at 2.75 Å", "moved_from_there_Å": 1.43, "s_electrons_gained_in_r²SCAN": 0.2, "initial-state_shift_in_r²SCAN_eV": 0.39, "of_which_the_change_from_the_perfect_film_eV": 0.09, "shift_with_the_hole_eV": {"r²SCAN": 0.04, "LAK": 0.01, "HSE06": 0.05}}, {"line": "Ga 2p of atom 38", "is": "a metal with a share of the trapped electrons", "neighbours": "O at 1.81, 1.83 and 1.97 Å; nearest metal Ga at 2.46 Å", "from_the_defect_Å": 2.46, "in_the_perfect_film": "O at 1.91, 1.92, 1.95, 1.97 and 1.99 Å; nearest metal In at 3.09 Å", "moved_from_there_Å": 0.63, "s_electrons_gained_in_r²SCAN": 0.11, "initial-state_shift_in_r²SCAN_eV": 0.12, "of_which_the_change_from_the_perfect_film_eV": 0.05, "shift_with_the_hole_eV": {"r²SCAN": -0.23, "LAK": -0.29, "HSE06": -0.26}}], "other_atoms_within_4_Å": {"columns": "the atom (and its neighbours), its distance from the defect in Å, its initial-state shift in r²SCAN, and the change in that from the perfect film, in eV", "rows": ["O 91 (In2GaZn) 2.27 0.29 -0.04", "O 166 (In2Ga, was In3Ga) 2.33 -0.14 -0.14", "Zn 65 (5 O, was 4 O) 2.41 -0.51 -0.46", "O 73 (Ga2Zn, was InGa2Zn) 2.53 0.10 -0.58", "In 13 (4 O, was 5 O) 2.54 0.30 0.17", "In 2 (6 O, was 5 O) 2.79 -0.20 0.04", "O 162 (InGaZn2, was InGa2) 2.90 -0.29 -0.29", "In 11 (5 O) 3.38 -0.21 -0.15", "O 83 (In2Zn2) 3.42 -0.32 0.03", "O 121 (InGaZn) 3.42 -0.74 -0.21", "Zn 52 (4 O) 3.43 -0.06 -0.24", "O 165 (In3) 3.50 -0.44 -0.04", "Ga 43 (4 O) 3.51 -0.40 -0.15", "O 131 (In2GaZn) 3.58 0.09 0.13", "O 143 (In3Zn) 3.61 -0.07 -0.04", "O 89 (In4) 3.82 -0.06 0.10", "In 0 (6 O) 3.91 -0.15 -0.12", "Ga 46 (4 O) 3.99 -0.17 -0.34"]}, "initial-state_shifts_in_r²SCAN_of_the_cell's_95_O_other_than_a_hydroxyl's": {"mean_change_from_the_perfect_film_of_the_10_within_4_Å_eV": -0.11, "greatest_eV": {"here": 0.9, "at_the_same_sites_in_the_perfect_film": 0.8}, "number_over_+0.8_eV": {"here": 2, "at_the_same_sites_in_the_perfect_film": 1}}, "rough_addition_to_the_shifts_beside_the_defect_if_it_were_alone,_with_no_background_or_free_carriers,_as_a_point_charge_in_the_film's_calculated_static_permittivity_eV": -0.24, "mean_seconds_for_one_hole_on_16_vCPUs,_with_the_last_two_starting_from_r²SCAN's_orbitals": {"the start in PBEsol": 231, "r²SCAN": 423, "LAK": 469, "HSE06": 2377}, "run_times": ["r²SCAN ground state, with core levels and field gradients, in VASP, 2 runs (168 to 169 atoms): 671 to 1,280 s each on 16 vCPUs (AMD EPYC, Intel Xeon).", "single points with a core hole in r²SCAN, then LAK, then HSE06, in VASP, 3 runs (169 atoms): 2,662 to 3,996 s each on 16 vCPUs (AMD EPYC).", "LAK ground state, with core levels and field gradients, in VASP (169 atoms): 644 s on 16 vCPUs (AMD EPYC).", "HSE06 ground state, with core levels and field gradients, in VASP (169 atoms): 2,891 s on 16 vCPUs (AMD EPYC)."]}